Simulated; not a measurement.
{"formula": "CsCaYF6", "space_group": "Imma", "property": "effective masses", "method": {"name": "r²SCAN without spin–orbit coupling or phonons, as the bare bands' conductivity masses, averaged over each edge's carriers at 300 K", "program": "The DFT code and BoltzTraP2 26.3.1", "known_error": "We have no test on bands as narrow as its holes', whose masses depend strongly on the functional, and whose real carriers often hop as small polarons, while in our tests the electrons' masses of 12 semiconductors were 8% off HSE06's."}, "notes": ["A carrier's mass is the harmonic mean over directions.", "The distance to the next band is the least at one k-point, among the states within 0.1 eV of the edge.", "Values are capped at 50 mₑ. A heavier mass is only rough, and the interpolation's noise can make it far too light.", "The remaining notes are on the crystal's structure and ground state.", "The gap of a halide in r²SCAN is typically 25 to 35% too narrow, by our tests."], "structure": {"cell": {"a": 8.067, "b": 8.26, "c": 11.786}, "sites": [["Cs", "4e", 0, 0.25, 0.5671], ["Ca", "4c", 0.25, 0.25, 0.25], ["Y", "4a", 0, 0, 0], ["F", "4e", 0, 0.25, 0.323], ["F", "4e", 0, 0.25, 0.9377], ["F", "16j", 0.1966, 0.0592, 0.1171]], "relaxed_in": "r²SCAN", "starting_structure": "a calculated one from the Alexandria database"}, "values": {"electron_mass_mₑ": 0.6, "electron_masses_by_direction_mₑ": {"along b": 0.56, "along a": 0.61, "along c": 0.62}, "electron_density_of_states_mass_mₑ": 0.59, "effective_density_of_conduction_states_at_300_K_per_cm3": 1.1e+19, "conduction_bottom_at": "Γ", "distance_to_the_next_conduction_band_eV": 1.49, "hole_mass_mₑ": 15, "hole_masses_by_direction_mₑ": {"along a": 6.3, "along c": 41, "along b": "over 50"}, "hole_density_of_states_mass_mₑ": 17, "effective_density_of_valence_states_at_300_K_per_cm3": 1.8e+21, "valence_top_at": "Γ", "distance_to_the_next_valence_band_eV": 0.0}, "ground_state": {"method": "r²SCAN", "program": "dft", "energy_above_hull_meV_per_atom": 92, "magnetic_order": "none"}, "notes_on_the_results": {"notes": ["Holes, whose edge lies at Γ: 6.34 mₑ along a, 40.9 along c and 71 along b, with a harmonic mean of 15.3. Their density-of-states mass, with all bands and valleys, is 17.3 mₑ. At the edge's own wavevector, the next band lies 0.09 eV lower. Among the states within 0.1 eV of the edge, that vertical distance falls to zero.", "The interpolation failed our checks on a uniform k-mesh of 125 points, so these masses are from one of 384, with any finer points near the band edges."]}, "run_times": {"this_property": ["r²SCAN single point with band energies, 10 runs (18 atoms, 3×3×3 k-mesh): from 9 s (bands at 27 k-points) to 55 s (bands at 320 k-points) on 16 vCPUs (Intel Xeon), summing to 4.9 min.", "BoltzTraP2, band interpolation and Boltzmann transport, 2 runs (18 atoms, 8 bands): 4 s (224 irreducible k-points) and 8 s (753 irreducible k-points) on 4 vCPUs (AMD EPYC).", "Together these used 80 vCPU-minutes."]}}